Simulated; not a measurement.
{"formula": "Fr8AmO6", "space_group": "R-3", "property": "Bader charges", "method": {"name": "r²SCAN+rVV10, with Bader's analysis of the density", "program": "our DFT code", "known_error": "In our tests on over 100 crystals, our DFT code's and VASP's mean charges of an element differed by 0.01 e in the median, and by about 0.3 e at most, in perchlorates, where our DFT code's match a calculation with all the electrons."}, "notes": ["Sites are numbered by element in the order of the structure's list, and are given only where an element's atoms differ by 0.05 e or more.", "A Bader charge is not an oxidation state: in a salt it's usually smaller, and in an alloy it also counts how the atoms share the space.", "Our own script averages the atoms' charges, and gives any maximum of the density on a bond between two like atoms of a non-metal or metalloid to those atoms.", "Electrons between the atoms, as in an electride, count as an atom's unless the density has a maximum there.", "The values leave out spin–orbit coupling.", "The remaining notes are on the crystal's structure and ground state.", "Nearly all the compounds of Am and Fr from which the hull is built are copies of like elements' compounds, so a missing competing phase is likelier than usual.", "A partly filled 5f shell has several states in r²SCAN, and a calculation can end in one that is up to 0.1 eV per atom above the lowest, with another gap and another ranking of the magnetic orders. In our tests, r²SCAN's volumes for metals with moments on americium ran from 4 to 15% too large. In our tests against measurement, r²SCAN bound trivalent americium too weakly, by about 0.8 eV for each Am atom, and tetravalent by 0.4. So it can make americium divalent where it really isn't.", "The ground state's moments on americium are the spins alone, without the orbital moments that spin–orbit coupling brings. In trivalent americium, the usual kind, the orbital moment cancels the spin, so americium may really have no moment.", "Without a U, r²SCAN+rVV10 can turn an insulating oxide or halide with moments into a metal.", "r²SCAN+rVV10 can give a metal moments that are too large, or that the real one lacks, and can choose the wrong order."], "caution": "The crystal's structure or ground state is in some doubt; see the notes after the results.", "structure": {"cell": {"a": 7.263, "c": 29.333}, "sites": [["Fr", "6c", 0, 0, 0.3332], ["Fr", "18f", -0.0009, 0.3332, 0.2302], ["Am", "3a", 0, 0, 0], ["O", "18f", 0.0016, 0.2459, 0.0486]], "relaxed_in": "r²SCAN+rVV10", "starting_structure": "a guess, made by putting other elements into another crystal's structure, with its cell estimated from like compounds, by learned potentials and a fit to DFT's volumes"}, "values": {"mean_charges_e": {"Fr": 0.73, "Am": 2.27, "O": -1.35}, "charges_of_unlike_sites_e": {"Fr1": 0.8, "Fr2": 0.71}, "mean_basin_volumes_Å3": {"Fr": 41.3, "Am": 16.6, "O": 16.7}}, "ground_state": {"method": "r²SCAN+rVV10", "program": "our DFT code", "energy_above_hull_meV_per_atom": 40, "magnetic_order": "antiferromagnetic", "kind_of_order_is_decided_in_this_method": false}, "notes_on_the_results": {"notes": ["The remaining notes are on the crystal's structure and ground state.", "The magnetic order is undecided, since the lowest states are too close to rank with confidence.", "Spin–orbit coupling, which is left out, splits the 5f bands of americium, and DFT can miss strong correlation in them, so the real states at the Fermi level may be quite different."]}, "run_times": {"this_property": ["Our DFT code, r²SCAN+rVV10 single point with Bader charges (30 atoms, 128 k-points, spin-polarised): 6.0 min on 16 vCPUs (AMD EPYC).", "Our DFT code, r²SCAN+rVV10 single point with Bader charges (30 atoms, 128 k-points, spin-polarised): 14 min on 32 vCPUs (Intel Xeon).", "Together these used 8.9 vCPU-hours."]}}